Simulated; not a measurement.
{"film": "Mo", "face": "Mo(110)", "precursor": "MoOCl3", "co_reactants": ["SiH4"], "about": "A calculated cycle of thermal atomic layer deposition (ALD), in growth on one face of the film itself, so it says nothing of nucleation on another material. Its values are calculated, and use a measurement only where they say so. The precursor and the process may never have been tried, and volatility wasn't calculated. * marks an adsorbed species, (g) a gas and (s) a solid. Formulas show which atoms are joined, and no multiple bonds.", "caveat": "In rev-vdW-DF2's tests of this slab with Cl, CO and an adatom, a finer k-mesh than the energies' moved an energy of adsorption by up to 0.03 eV (1.5%), a wider cell (where the site was the same) by 0.02 eV (0.8%), and more held layers by 0.02 eV (0.9%), where the percentages are of those energies' mean size.", "series": ["Thermal ALD on Mo(110) with SiH4, in which the metal's precursor changes", "Thermal ALD on Mo(110) from MoOCl3, in which the co-reactant changes", "Thermal ALD from MoOCl3 and SiH4, in which the film or its face changes"], "conditions": "MoOCl3 at 10 Pa for 2 s, then SiH4 at 100 Pa for 10 s, each followed by 5 s in vacuum. Single MoOCl3 units are in equilibrium with larger molecules, which are taken to land as such units with no barrier.", "method": {"slab": "The slab was cut from the crystal at rev-vdW-DF2's lattice (a = 3.149 Å), and is 6.7 Å thick, with its lowest 50% of atoms held.", "dft": "Plane-wave PAW DFT in our DFT code. Each adsorbed fragment and each step was calculated alone on a slab about 11 to 14 Å wide. Learned potentials proposed poses and paths, and rev-vdW-DF2 gave the structures and the adsorbates' harmonic vibrations. r²SCAN+rVV10, optB88-vdW and RPBE are single points on those. optB88-vdW is close kin to rev-vdW-DF2, so their agreement shows little. RPBE has no dispersion, and can leave a molecule unbound on those structures, which acts as a false barrier to its landing, so its kinetics means little for bulky precursors.", "network": "The steps were listed by rule: the loss of each ligand, the scissions of small fragments, chosen transfers of H and of ligands, and the ways to volatile products. A step outside that list may be faster. A metal complex or silane that any of our cycles doses is taken only in the pose in which it lands, even where a step makes it on the face. Some have a form that is lower by 0.2 to about 2 eV, so such a step can be far too slow.", "rates": "Harmonic transition-state theory, on the adsorbates' own modes less a saddle's lowest, with those under 50 cm⁻¹ raised to that, and ideal gases with their full entropy. There's no tunnelling, and equivalent paths count once. Diffusion and a molecule's landing in its adsorbed state are assumed to have no barrier. An atom joins or leaves a solid, with no barrier, as a bare adatom. On a flat face a lone one usually lies well above the solid, so the last ligand may leave more easily at a real step or island. A metal atom can also do so with one of the face's O, as at a kink, and in a further run with one halogen. Either can give etching, which may or may not be real. Where DFT's layers of a compound film's own elements, or of Al or Zn, gather into islands, atoms also pass straight between those and the solids, which can speed etching as well as growth, though a step's values are a lone adatom's. Other atoms first have to leave theirs.", "simulation": "Our own mean-field rate equations, with 15 sites a nm² and nothing fitted to measurements, ran from the clean face for up to 100 cycles. Residues can go on building up for thousands, so even a growth that isn't marked as still changing may later fall, or stop. By-products never return, one with a metal, Si or B but no C or H leaves no faster than its vapour pressure in that functional allows (where it isn't also a reactant, and the calculated solids and 100 Pa of O2 can make it up; RPBE's is often many powers of ten above the others', and can give false etching), and the face keeps its structure. In a cycle, residues stay on top and block the face, and a solid that their chemical potentials favour is only noted. The precursor was also run by itself, on the steps that all its cycles on this face share, and once more with its metal's carbides, nitrides, oxides and phosphides free to grow and one atomic layer of the film within reach. Any carbon of its own can also become graphite, with no barrier, in a third such run, and in no other. In those three its own O, and its N except on a nitride, are crowded as its other fragments are. No other solid has a surface of its own, so the model can miss the growth of an oxide that ends a real window. The cycles ended sooner only where they repeated exactly, or were very slow to integrate. Any others are marked as still changing if their deposit varied by over 5% plus 0.005 atoms a nm² in the last 30, unless they swing. A swing's mean can depend on the time steps. Si or B that nothing takes up stays adsorbed, so its dose limits itself by assumption. Bare foreign adatoms that are under 1e-20 a site name no solid, unless the face also holds islands of them, or bare carbon chains.", "crowding": "A fragment's binding weakens as in DFT's layers of it, or of one with the same two or more atoms other than H, and steeply beyond the densest, which a small cell can make too sharp for a large ligand. Any other, and NH3, is raised by the layer's spreading pressure times its van der Waals footprint, and if it's volatile by at most its binding. Any attraction in DFT's layers is left out, unless single atoms gather into islands. A gas with a calculated vapour pressure counts as volatile above 1e-4 Pa, a sharp switch that can itself start or stop the growth. Only this cycle's own layers lend their curves, so another cycle on this face may crowd the same fragment differently. A molecule that may lie on top of the layer takes almost no room, so one that evaporates slowly can pile up past a layer. A metal complex's saddle is raised as its reactants are, and any other by the mean of its two sides. There are no hydrogen bonds between unlike species, so NH3 and H2O are hindered too much. In 5678 of our rev-vdW-DF2 calculations of a fragment or a saddle in a layer of another, made after this rule was chosen, the mean rise was 0.52 eV, and 0.80 eV by this rule, whose mean error was 0.50 eV (77% of the rises' mean size). 40% of those layers were of O, CO, Cl or F, and 75% on pure metals. A full layer can jam, since a step's products need their whole size in it, which can give a false lack of growth. Growth can be very sensitive to those sizes: making one residue 7% smaller cut one cycle's a hundredfold, and giving fragments that differ only in H their own sizes, in place of one, moved some onsets by over 200 K, in several functionals alike. The model also assumes that H crowds only H, that bare metal atoms crowd only each other, that a co-reactant's own O, N, halogen, Si, B, Al or Zn species crowd only each other (but for O beside a halide or oxide precursor), and that all the rest crowd each other. In DFT's layers those groups do crowd each other. The assumption stands in for a real layer's defects and for reactions on top of it, so the groups' amounts can add up to more than a real face holds. One further run has a single group."}, "checks_against_measurements": ["This model missed our pass mark against published processes (70% of each outcome right, and temperatures within 50 K, better than guessing their median and 75% in order). So did an earlier version, whose cases guided its changes. It ran at its own doses, on flat faces, and is fitted to no case, but wasn't built blind to any. Growth counted, self-limited or not, at any temperature that the paper tried, unless one foreign solid stayed favoured. The figures are rev-vdW-DF2's. Its new cases are too few for a pass. Of 6 processes that grew the metal, it grew it in 3, but all of those are just old cases with one more dose. In 6 that grew an oxide or a nitride, it grew no metal, but nothing else either. For 7 precursors, its temperatures of decomposition were a mean 219 K from the published ones (42% of the absolute temperature; +162 K with its sign), or 120 K (23%; +40 K) if their carbon can become graphite, against 85 K for guessing their median. Many of the published ones are only upper bounds, and one is disputed. On the old cases, which are no test of the changes, it grew the metal in 19 of the 24 that did (RPBE in 4, and rev-vdW-DF2 in 2 if every adsorbate crowds every other), and wrongly in 3 of the 11 that didn't. It was off by 78 K (16%; +58 K) in 18 lowest reported temperatures of growth, against 47 K for guessing, and by 267 K (50%; +255 K) in 8 of decomposition, or 126 K (24%; +37 K) with graphite, against 86 K. Temperatures outside 50 to 650 °C count as those ends, and without graphite 9 of the 15 precursors didn't decompose below 650 °C. Most of the processes that grew the metal burn the ligands of Ru, Rh or Ir, and none confirms the model's growth from a chloride, or of a silicide or an aluminide.", "Against the tabulated enthalpies of 26 whole reactions of 12 precursors (halides, carbonyls and RuO₄), for each molecule of precursor, the mean absolute error was 1.57 eV (47% of the mean size) in rev-vdW-DF2, 1.59 (47%) in r²SCAN+rVV10, 1.94 (57%) in optB88-vdW and 1.76 (52%) in RPBE. Every one was too far uphill in every method, so the methods' spread doesn't show this error. VASP repeated three of them in all but RPBE, and was a further 0.05 to 0.36 eV uphill (2% to 13% of the error). In rev-vdW-DF2, 93 differences between them of over 0.3 eV (5.1 on average) were 15% off, and 95% had the right sign. So rev-vdW-DF2 missed our pass mark (0.5 eV and 15%). For 3 that burn two precursors' ligands, the mean absolute error was 5.53 eV (8.9% of the mean size) in rev-vdW-DF2, 4.46 (7.1%) in r²SCAN+rVV10, 5.67 (9.1%) in optB88-vdW and 4.88 (7.8%) in RPBE. So rev-vdW-DF2 missed our pass mark (the same).", "Against 15 barriers of small molecules on Ru, Rh, Ir and NiAl, derived from measurements (three are those of functionals that match molecular beams, one of them RPBE), the mean absolute error was 0.41 eV (46% of the mean size) in rev-vdW-DF2, 0.50 (55%) in r²SCAN+rVV10, 0.35 (39%) in optB88-vdW and 0.16 (18%) in RPBE. On average rev-vdW-DF2 put the 7 from the gas 0.56 eV (77%) too low, the 5 splittings on the surface 0.29 eV (31%) too low and the 3 recombinations 0.28 eV (22%) too high. In rev-vdW-DF2, 29 differences between them of over 0.2 eV (0.87 on average) were 58% off, and 86% had the right sign. So rev-vdW-DF2 missed our pass mark (0.2 eV and 25%, with differences under 50% off and 85% right in sign). RPBE met it. Trends between faces are barely tested. No measured case had a halogen, a precursor or a large ligand, or was on Mo or a silicide.", "Against 9 binding energies of H, O and small molecules on Ru, Rh and Ir, derived from measurements, the mean absolute error was 0.33 eV (29% of the mean size) in rev-vdW-DF2, 0.49 (43%) in r²SCAN+rVV10, 0.33 (29%) in optB88-vdW and 0.29 (25%) in RPBE. In rev-vdW-DF2, all of them were too strong. RPBE's error is mostly that of NH₃ and two alkanes, which it binds too weakly or not at all. In rev-vdW-DF2, 7 differences between them of over 0.2 eV (0.61 on average) were 25% off, and 100% had the right sign. So rev-vdW-DF2 missed our pass mark (0.2 eV and 25%, with differences under 50% off and 85% right in sign). Trends between faces are barely tested. No measured case had a halogen, a precursor or a large ligand, or was on Mo or a compound."], "this_network": {"fragments": 45, "steps": {"with a saddle": 54, "with no saddle on their lowest proposed path": 5, "with an estimated top": 4, "dropped, since a fragment of theirs falls apart by itself": 4, "left out for want of a value": 2}, "layers": 8, "left_out": ["MoCl* + H* → Mo* + HCl*", "SiCl* + H* → HCl* + Si*"]}, "how_steps_are_given": "Each functional's list is the reaction energy and the barrier (electronic, in eV), and log10 of the rate constant per second at 200, 300 and 400 °C. All are for the bare face, and count from reactants that lie apart, so crowding changes them. A rate is the constant times each reactant's coverage, and a landing's is for one site at its dose's pressure. The bonds and the prefactor are rev-vdW-DF2's, and the prefactor goes with the electronic barrier at 300 °C. The lists of fastest steps rank only scissions, chosen transfers and desorption, and not additions or most other reverse steps, which may be faster.", "cycle": {"simulation": "rev-vdW-DF2's at 275 °C", "outcome": "self-limited growth, with solid SiO2 favoured", "its last cycle's balance for each Mo atom, to two figures, without traces but with side reactions, which an endless supply of gas can make huge": "7100 MoOCl3(g) + 1.9 SiH4(g) → Mo(s) + 3600 MoCl4(g) + 3600 MoO2Cl2(g) + 0.38 SiHCl3(g) + 0.11 SiH2Cl2(g) + 1.2 SiCl2(g) + 0.28 SiH3Cl(g) + 3.2 H2(g)", "doubt": "For its gases to leave at 275 °C, the model's crowding has to weaken their binding: MoO2Cl2's by at least 2.9 eV, MoCl4's by at least 3.6 eV and SiCl2's by at least 1.0 eV. On a real face they may stay, or react in another way.", "route": "One closed route along that cycle's net flows, for one unit of Mo. Others run beside it, so its net reaction needn't be the balance.", "net": {"reaction": "2 MoOCl3(g) + 2 SiH4(g) → Mo(s) + MoO2Cl2(g) + 2 SiCl2(g) + 4 H2(g)", "electronic energy, and free energy at 200, 300 and 400 °C with each gas at 1 bar, in eV": {"rev-vdW-DF2": [-0.06, -1.77, -2.09, -2.41], "r²SCAN+rVV10": [0.8, -0.92, -1.23, -1.56], "optB88-vdW": [0.17, -1.55, -1.86, -2.19], "RPBE": [0.38, -1.33, -1.65, -1.97]}, "agreement": "The functionals agree on the sign at 300 °C, where they differ by up to 0.86 eV, or 50% of its mean size.", "by_other_methods": {"about": "Enthalpy at 298 K, partly from measurement. The gases and the solid's free atoms are in each method, in Gaussians, with rev-vdW-DF2's vibrations. The atoms condense by their elements' measured enthalpies of sublimation (CRC Handbook, 2000), and a compound forms from its elements in rev-vdW-DF2. It has no spin–orbit coupling, whose lowering of a heavy atom would put deposition further downhill. No rate or simulation uses it. Against the tabulated enthalpies of 12 reductions of gaseous halides and oxides by H₂, the mean absolute error was 0.46 eV (20% of the mean size) in ωB97M-V, 0.55 (23%) in ωB97M(2) and 0.35 (15%) in CCSD(T). So ωB97M-V missed our pass mark (0.5 eV and 15%). On the 26 reactions by which the slabs' methods were checked, the mean absolute error was 0.72 eV (21% of the mean size) in ωB97M-V, 0.85 (25%) in ωB97M(2) and 0.32 (9.4%) in CCSD(T). On the 3 that burn ligands, the mean absolute error was 1.68 eV (2.7% of the mean size) in ωB97M-V, 1.68 (2.7%) in ωB97M(2) and 0.32 (2.1%) in CCSD(T) (on the 1 that gave a value). No scored case had Rh or Ir.", "enthalpy_at_25_°C_eV": {"CCSD(T)": -0.79, "ωB97M-V": -0.92, "ωB97M(2)": -0.46}}}, "doses": [{"dose": "MoOCl3", "sum": "2 MoOCl3(g) + 2 Si* → Mo(s) + MoO2Cl2(g) + 2 SiCl2(g)", "steps": [{"step": "MoOCl3(g) → MoOCl3*", "times": "2", "rev-vdW-DF2": [-5.36, 0.0, 3.7, 3.7, 3.7], "r²SCAN+rVV10": [-5.81, 0.0, 3.7, 3.7, 3.7], "optB88-vdW": [-5.28, 0.0, 3.7, 3.7, 3.7], "RPBE": [-3.18, 0.0, 3.7, 3.7, 3.7]}, {"step": "MoOCl3* → MoOCl2* + Cl*, with no saddle by assumption", "note": "Many starts of MoOCl3* fell apart as they relaxed on the learned potential PET-MAD, so the simulation lets it split and rejoin with no saddle, beside any path that has one. DFT didn't test that.", "reaction_energy_eV": {"rev-vdW-DF2": -0.36, "r²SCAN+rVV10": -0.29, "optB88-vdW": -0.4, "RPBE": -0.56}}, {"step": "MoOCl3* + Cl* → MoOCl4*", "rev-vdW-DF2": [1.06, 1.06, 1.4, 3.3, 4.7], "r²SCAN+rVV10": [1.11, 1.11, 0.9, 3.0, 4.4], "optB88-vdW": [1.06, 1.06, 1.3, 3.3, 4.7], "RPBE": [0.89, 0.89, 3.2, 4.9, 6.0], "bonds_at_the_saddle": "Mo–Cl 2.58 Å", "log10_prefactor": 12.7}, {"step": "MoOCl4* → MoCl4* + O*", "note": "In DFT further bonds parted beyond its top.", "rev-vdW-DF2": [-1.16, 0.16, 10.8, 11.0, 11.2], "r²SCAN+rVV10": [-1.18, 0.18, 10.5, 10.8, 11.0], "optB88-vdW": [-1.22, 0.12, 11.1, 11.4, 11.5], "RPBE": [-1.12, 0.12, 11.1, 11.3, 11.5], "bonds_at_the_saddle": "Mo–O 2.56 Å", "log10_prefactor": 12.4}, {"step": "MoCl4* → MoCl2* + 2 Cl*, with no saddle by assumption", "note": "Many starts of MoCl4* fell apart as they relaxed on the learned potential PET-MAD, so the simulation lets it split and rejoin with no saddle, beside any path that has one. DFT didn't test that.", "reaction_energy_eV": {"rev-vdW-DF2": -0.99, "r²SCAN+rVV10": -0.95, "optB88-vdW": -0.99, "RPBE": -1.17}}, {"step": "MoOCl2* + O* → MoO2Cl2*", "note": "In DFT further bonds parted beyond its top.", "rev-vdW-DF2": [0.33, 0.62, 5.9, 7.1, 7.9], "r²SCAN+rVV10": [0.31, 0.66, 5.4, 6.7, 7.5], "optB88-vdW": [0.39, 0.61, 6.0, 7.1, 7.9], "RPBE": [0.53, 0.61, 6.0, 7.1, 7.9], "bonds_at_the_saddle": "Mo–O 2.79 Å", "log10_prefactor": 12.5}, {"step": "MoO2Cl2* → MoO2Cl2(g)", "rev-vdW-DF2": [4.99, 4.99, -34.5, -25.3, -18.9], "r²SCAN+rVV10": [5.57, 5.57, -40.6, -30.4, -23.3], "optB88-vdW": [4.94, 4.94, -33.9, -24.9, -18.6], "RPBE": [2.88, 2.88, -12.0, -6.7, -3.1], "log10_prefactor": 18.6}, {"step": "MoCl2* → MoCl* + Cl*", "rev-vdW-DF2": [0.04, 0.38, 8.8, 9.5, 10.0], "r²SCAN+rVV10": [-0.01, 0.35, 9.1, 9.8, 10.2], "optB88-vdW": [0.06, 0.4, 8.6, 9.3, 9.9], "RPBE": [0.11, 0.49, 7.7, 8.6, 9.2], "bonds_at_the_saddle": "Mo–Cl 2.88 Å", "log10_prefactor": 12.8}, {"step": "MoCl* → Mo* + Cl*", "rev-vdW-DF2": [-0.3, 0.09, 11.7, 11.9, 12.0], "r²SCAN+rVV10": [-0.32, 0.08, 11.8, 12.0, 12.1], "optB88-vdW": [-0.28, 0.09, 11.7, 11.9, 12.0], "RPBE": [-0.19, 0.14, 11.2, 11.5, 11.6], "bonds_at_the_saddle": "Mo–Cl 2.72 Å", "log10_prefactor": 12.7}, {"step": "Cl* + Si* → SiCl*", "times": "2", "rev-vdW-DF2": [0.86, 1.22, -0.1, 2.1, 3.7], "r²SCAN+rVV10": [0.9, 1.31, -1.1, 1.3, 3.0], "optB88-vdW": [0.84, 1.21, 0.0, 2.3, 3.8], "RPBE": [0.49, 1.0, 2.2, 4.1, 5.4], "bonds_at_the_saddle": "Si–Cl 2.17 Å", "log10_prefactor": 12.9}, {"step": "SiCl* + Cl* → SiCl2*", "times": "2", "note": "In DFT further bonds parted beyond its top.", "rev-vdW-DF2": [1.32, 1.33, -1.2, 1.2, 2.9], "r²SCAN+rVV10": [1.5, 1.52, -3.3, -0.5, 1.5], "optB88-vdW": [1.32, 1.32, -1.2, 1.3, 3.0], "RPBE": [1.46, 1.48, -2.9, -0.2, 1.8], "bonds_at_the_saddle": "Cl–Si 2.40 Å", "log10_prefactor": 12.9}, {"step": "SiCl2* → SiCl2(g)", "times": "2", "rev-vdW-DF2": [3.06, 3.06, -15.0, -9.5, -5.6], "r²SCAN+rVV10": [3.47, 3.47, -19.3, -13.1, -8.7], "optB88-vdW": [2.98, 2.98, -14.0, -8.7, -5.0], "RPBE": [2.12, 2.12, -4.8, -1.1, 1.5], "log10_prefactor": 17.5}, {"step": "Mo* → Mo(s)", "reaction_energy_eV": {"rev-vdW-DF2": -1.12, "r²SCAN+rVV10": -1.18, "optB88-vdW": -1.03, "RPBE": -0.99}}]}, {"dose": "SiH4", "sum": "2 SiH4(g) → 4 H2(g) + 2 Si*", "steps": [{"step": "SiH4(g) → SiH4*", "times": "2", "rev-vdW-DF2": [-2.45, 0.0, 5.2, 5.1, 5.1], "r²SCAN+rVV10": [-2.78, 0.0, 5.2, 5.1, 5.1], "optB88-vdW": [-2.26, 0.0, 5.2, 5.1, 5.1], "RPBE": [-1.83, 0.0, 5.2, 5.1, 5.1]}, {"step": "SiH4* → SiH* + 3 H*, with no saddle by assumption", "times": "2", "note": "Many starts of SiH4* fell apart as they relaxed on the learned potential PET-MAD, so the simulation lets it split and rejoin with no saddle, beside any path that has one. DFT didn't test that.", "reaction_energy_eV": {"rev-vdW-DF2": -1.16, "r²SCAN+rVV10": -1.28, "optB88-vdW": -1.14, "RPBE": -1.11}}, {"step": "SiH* → Si* + H*", "times": "2", "rev-vdW-DF2": [-0.37, 0.33, 10.1, 10.6, 11.0], "r²SCAN+rVV10": [-0.38, 0.41, 9.3, 9.9, 10.4], "optB88-vdW": [-0.34, 0.35, 9.8, 10.4, 10.8], "RPBE": [-0.27, 0.41, 9.2, 9.9, 10.4], "bonds_at_the_saddle": "Si–H 2.07 Å", "log10_prefactor": 13.5}, {"step": "2 H* → H2*, with no saddle by assumption", "times": "4", "note": "Many starts of H2* fell apart as they relaxed on the learned potential PET-MAD, so the simulation lets it split and rejoin with no saddle, beside any path that has one. DFT didn't test that.", "reaction_energy_eV": {"rev-vdW-DF2": 1.01, "r²SCAN+rVV10": 1.13, "optB88-vdW": 0.99, "RPBE": 0.95}}, {"step": "H2* → H2(g)", "times": "4", "rev-vdW-DF2": [0.4, 0.4, 10.5, 11.1, 11.6], "r²SCAN+rVV10": [0.49, 0.49, 9.5, 10.3, 10.9], "optB88-vdW": [0.35, 0.35, 11.0, 11.6, 11.9], "RPBE": [0.21, 0.21, 12.6, 12.8, 13.0], "log10_prefactor": 14.7}]}]}, "competing_reactions": {"fastest_steps_of_each_reactant_and_ligand": {"MoOCl3*": [{"step": "MoOCl3* → MoOCl2* + Cl*, with no saddle by assumption", "values": "as above"}, {"step": "MoOCl3* → MoOCl2* + Cl*", "rev-vdW-DF2": [-0.36, 0.2, 10.3, 10.6, 10.9], "r²SCAN+rVV10": [-0.29, 0.24, 9.9, 10.3, 10.6], "optB88-vdW": [-0.4, 0.18, 10.5, 10.9, 11.1], "RPBE": [-0.56, 0.17, 10.6, 10.9, 11.1], "bonds_at_the_saddle": "Mo–Cl 3.12 Å", "log10_prefactor": 12.4}, {"step": "MoOCl3* → MoCl3* + O*", "note": "In DFT further bonds parted beyond its top.", "rev-vdW-DF2": [0.12, 0.57, 6.6, 7.6, 8.4], "r²SCAN+rVV10": [0.18, 0.62, 6.0, 7.2, 8.0], "optB88-vdW": [0.08, 0.53, 7.0, 8.0, 8.7], "RPBE": [-0.21, 0.46, 7.8, 8.6, 9.2], "bonds_at_the_saddle": "Mo–O 2.72 Å", "log10_prefactor": 12.6}, {"step": "MoOCl3* → MoOCl3(g)", "rev-vdW-DF2": [5.36, 5.36, -37.1, -27.3, -20.4], "r²SCAN+rVV10": [5.81, 5.81, -41.9, -31.3, -23.8], "optB88-vdW": [5.28, 5.28, -36.2, -26.6, -19.8], "RPBE": [3.18, 3.18, -13.8, -8.1, -4.1], "log10_prefactor": 19.8}], "SiH4*": [{"step": "SiH4* → SiH3* + H*", "note": "Its lowest proposed path had no saddle. Any further barrier is the height of a pose on that path over the lowest one.", "rev-vdW-DF2": [-0.37, 0.0, 13.0, 13.1, 13.1], "r²SCAN+rVV10": [-0.39, 0.0, 13.0, 13.1, 13.1], "optB88-vdW": [-0.36, 0.0, 13.0, 13.1, 13.1], "RPBE": [-0.36, 0.0, 13.0, 13.1, 13.1], "log10_prefactor": 13.1}, {"step": "SiH4* → SiH* + 3 H*, with no saddle by assumption", "values": "as above"}, {"step": "SiH4* → SiH4(g)", "rev-vdW-DF2": [2.45, 2.45, -10.3, -5.7, -2.6], "r²SCAN+rVV10": [2.78, 2.78, -13.8, -8.7, -5.1], "optB88-vdW": [2.26, 2.26, -8.3, -4.1, -1.2], "RPBE": [1.83, 1.83, -3.6, -0.2, 2.1], "log10_prefactor": 15.8}]}, "the_precursor_alone": {"about": "One dose and purge of the precursor on the clean face at 400 °C, in rev-vdW-DF2's simulation.", "gases_given_off_less_taken_up_per_nm2": {"MoOCl3(g)": -42000, "MoCl4(g)": 21000, "MoO2Cl2(g)": 21000, "MoOCl4(g)": 1.0, "MoOCl2(g)": 0.3, "MoCl3(g)": 0.089}, "left_on_each_nm2": {"O*": 8.6, "Cl*": 4.0}, "doubt": "For its gases to leave at 400 °C, the model's crowding has to weaken their binding: MoCl4's by at least 3.1 eV, MoO2Cl2's by at least 2.4 eV, MoOCl4's by at least 3.6 eV and MoOCl2's by at least 2.4 eV. On a real face they may stay, or react in another way.", "one_of_its_routes": "MoOCl3(g) → 1/2 MoCl4(g) + 1/2 MoO2Cl2(g)", "steps": [{"step": "MoOCl3(g) → MoOCl3*", "values": "as above"}, {"step": "MoOCl3* → MoOCl2* + Cl*, with no saddle by assumption", "times": "1/2", "values": "as above"}, {"step": "MoOCl3* + Cl* → MoOCl4*", "times": "1/2", "values": "as above"}, {"step": "MoOCl4* → MoCl4* + O*", "times": "1/2", "values": "as above"}, {"step": "MoCl4* → MoCl4(g)", "times": "1/2", "rev-vdW-DF2": [5.74, 5.74, -42.1, -31.6, -24.3], "r²SCAN+rVV10": [5.91, 5.91, -43.9, -33.1, -25.5], "optB88-vdW": [5.64, 5.64, -41.0, -30.7, -23.5], "RPBE": [3.59, 3.59, -19.2, -12.7, -8.2], "log10_prefactor": 18.9}, {"step": "MoOCl2* + O* → MoO2Cl2*", "times": "1/2", "values": "as above"}, {"step": "MoO2Cl2* → MoO2Cl2(g)", "times": "1/2", "values": "as above"}]}, "by_thermodynamics": {"about": "Each reactant's most favourable overall reaction by itself or with the film, whatever its rate, among the calculated solids and this network's gases, by rev-vdW-DF2's free energy at 300 °C.", "MoOCl3": {"reaction": "Mo(s) + MoOCl3(g) → 3/2 MoCl2(s) + 1/2 MoO2(s)", "electronic energy, and free energy at 200, 300 and 400 °C with each gas at 1 bar, in eV": {"rev-vdW-DF2": [-2.56, -1.25, -0.99, -0.74], "r²SCAN+rVV10": [-2.8, -1.49, -1.23, -0.97], "optB88-vdW": [-2.76, -1.45, -1.2, -0.94], "RPBE": [-0.93, 0.38, 0.64, 0.9]}, "agreement": "The functionals disagree on the sign at 300 °C, where they differ by up to 1.87 eV, or 184% of its mean size."}, "SiH4": {"reaction": "3 Mo(s) + SiH4(g) → Mo3Si(s) + 2 H2(g)", "electronic energy, and free energy at 200, 300 and 400 °C with each gas at 1 bar, in eV": {"rev-vdW-DF2": [-1.44, -1.94, -2.03, -2.13], "r²SCAN+rVV10": [-1.55, -2.05, -2.14, -2.23], "optB88-vdW": [-1.19, -1.69, -1.78, -1.88], "RPBE": [-1.24, -1.74, -1.83, -1.93]}, "agreement": "The functionals agree on the sign at 300 °C, where they differ by up to 0.36 eV, or 19% of its mean size."}}, "decomposition_in_the_gas": {"method": "Single points in Gaussian bases in our DFT code, on PBE0-D3(BJ) structures, for the single steps that a search with the learned potential OrbMol-v2 found likeliest. Saddles have transition-state theory's rates, and bonds that break without one a ceiling, from rejoining at every collision. The rates are for 10 Pa of the vapour in 100 Pa of N2, and are forward ones alone, so less is lost where the products rejoin. Surfaces, chains and routes of several steps aren't counted, and can be far faster. Against 5 measured rates of silanes' and aluminium alkyls' eliminations at high pressure, the rates were off by a mean factor of 18.1 in ωB97M-V, 19.8 in PBE0-D3(BJ) and 86.0 in r²SCAN-D4. As free-energy barriers, in ωB97M-V, 8 differences between them of over 0.2 eV (0.68 on average) were 29% off, and 100% had the right sign. So ωB97M-V missed our pass mark (tenfold, with differences under 50% off and 85% right in sign). No transition metal's rate was checked, nor the slowing at low pressure. These rates aren't in the simulation.", "MoOCl3": {"fastest_at_400_°C": "MoOCl3 → MoOCl2 + Cl", "doubts": ["Some of these results are doubtful; see the notes after them."], "log10 of a ceiling on the calculated channels' forward rate per second at 200, 300 and 400 °C": {"ωB97M-V": [-18.6, -13.0, -9.1], "PBE0-D3(BJ)": [-19.8, -13.9, -9.9], "r²SCAN-D4": [-22.2, -15.8, -11.4], "ωB97M(2)": [-19.8, -13.9, -9.8], "CCSD(T)": [-18.5, -12.8, -9.0]}, "notes_on_the_results": {"doubts": ["The splitting of Mo2O2Cl6 isn't counted as decomposition. In ωB97M-V, 31.3% of the formula units in 10 Pa are single MoOCl3 at 100 °C, and 100% at 400 °C. The total lacks their reactions with each other, and the oligomers' own channels."]}}, "SiH4": {"fastest_at_400_°C": "SiH4 → SiH2 + H2", "doubts": ["This molecule is one of the check's. At 837 °C and high pressure, ωB97M-V's rate for single molecules is 7.4 times too slow."], "log10 of the calculated channels' forward rate per second at 200, 300 and 400 °C": {"ωB97M-V": [-13.9, -9.4, -6.3], "PBE0-D3(BJ)": [-14.8, -10.2, -6.9], "r²SCAN-D4": [-15.2, -10.5, -7.2], "ωB97M(2)": [-14.9, -10.2, -7.0], "CCSD(T)": [-14.4, -9.8, -6.7]}}}}, "simulated_growth": {"about": "Simulated every 25 °C. Growth is the metal's atoms a nm² in the last cycle, and counts from 0.15. It's unlimited, as in chemical vapour deposition, if it's over 30 or if a dose of the precursor by itself still deposits over a quarter as much after 200 to 1,900 s of it, on the shared steps, which lack any traps or routes that this cycle's add. That deposit may then still be changing, by tenfold or more. What one reactant deposits otherwise is named at about that share, and etching is a net loss of the metal. Such rates assume an endless supply of gas. Self-limited growth needn't be saturated, since the cycle may clear the residues that stop a reactant by itself. A window is where growth is self-limited, the metal's share of the deposit is within 9 at.% of the film's, the precursor doesn't go on depositing with its residues, and no foreign solid is named. One is named only if it's favoured at the end of every dose (in unlimited growth, of the precursor's), among the elements and the incomplete set of compounds, nearly all binary, that were calculated. The face also has to hold over one atom a nm² of each of its foreign elements, even if only in whole ligands, so a solid may be favoured within a window too. Of several, the one that gains most for each of its atoms is named, though another may be more stable. Where the cycles swing, and no solid passes that test in all of them, one that passes it in over half of them is named. Wherever growth passed those tests as self-limited, up to five cycles were also run with the precursor's dose 100 times as long, and likewise with that of any co-reactant with Al or Zn. The precursor's part of a deposit is its metal, and that co-reactant's is all the rest. Unless that part was then under 4.5 atoms a nm², or under 7.5 times the usual growth, whole runs followed with the dose 10 and 100 times as long, and one that swings gives its mean. A rise from one length to the next is steep if each usual dose's length adds over 0.15 atoms a nm², and over a quarter of the usual growth. Growth doesn't count as self-limited where that part passes 45 atoms a nm² (80 for the precursor on a metal, with a co-reactant of Si or B, or with one of Al or Zn where the precursor alone deposits under 0.15) with or after a steep rise, even if it then levels off. Where the hundredfold dose gave under 45, but over 13.5 and over 22.5 times the usual growth, a dose 1,000 times as long was run too, which counts only if its own rise is steep. All those runs start from the clean face, which a longer dose can poison sooner, so a rise can be missed. The amounts are given up to 400 °C, and not for the further runs. All four functionals put every checked deposition from a halide, a carbonyl or RuO4 too far uphill, by about half of its enthalpy's mean size, so a lack of growth, or etching, may be false even where they agree.", "doubt": "MoCl3 or MoCl4 or MoOCl2 leaves as fast as its vapour pressure in the model allows at 300 °C in rev-vdW-DF2; 50 to 150 and 350 to 375 °C in optB88-vdW. That rate is an upper bound, and the pressure can be several powers of ten off, so any etching, onset or end of growth there is unsure. At 75 °C in r²SCAN+rVV10; 50 °C in optB88-vdW; 125 to 150 °C in RPBE the cycles don't settle, but swing, and their mean is given. Such swings need the model's uniform layer, and may not be real. Near or below the simulated amounts of O*, DFT's layers rebuild the face or react, so their saturation is unsure, and a real face may go on reacting.", "rev-vdW-DF2": {"outcomes": {"50 to 100 °C": "no growth of Mo, with solid Si favoured", "125 to 150 °C": "self-limited growth, with solid MoSi2 favoured", "175 °C": "self-limited growth, with solid SiO2 favoured", "200 °C": "self-limited growth, with solid Si favoured", "225 to 250 °C": "self-limited growth, with solid MoSi2 favoured", "275 to 600 °C": "self-limited growth, with solid SiO2 favoured", "625 to 650 °C": "self-limited growth"}, "°C": [100, 150, 200, 250, 300, 350, 400], "Mo in a cycle": [0, 3.7, 0.69, 6.6, 8.2, 8.0, 8.3], "Mo from the precursor alone": [0, 0, 0.0059, 0.13, 0.14, 0.14, 0.18], "atoms a nm² in a cycle with longer doses of MoOCl3": {"200 °C": {"times as long": [1, 10, 100], "Mo": [0.69, 3.9, 8.0]}}, "earlier_cycles_that_did_grow_where_the_last_doesn't,_if_ten_or_more": {"75 °C": 11, "100 °C": 31}, "at_100_°C_where_the_cycles_give_no_growth": {"left_on_each_nm2": {"Si*": 17, "O*": 14, "H*": 6.4}, "most_limiting_step": "None was confirmed. Making SiH* + Cl* + 2 H* → SiH3Cl* ten times faster both ways raises the growth a few cycles later from 0.00089 to 0.0017, the most of 11 tried that pile up no residue, but that gain fades. Over the last 20 of 200 more cycles the mean growth is 0.00092 with that haste, and 0.0016 without. No other step was followed so long."}}, "r²SCAN+rVV10": {"outcomes": {"50 to 650 °C": "no growth of Mo, with solid Si favoured"}, "°C": [100, 150, 200, 250, 300, 350, 400], "Mo in a cycle": [0, 0, 0, 0, 0, 0, 0], "Mo from the precursor alone": [0, 0, 0, 0, 0, 0, 0], "where_the_layer_swings_from_cycle_to_cycle_so_that_the_last_ones'_mean_is_given": "75 °C", "at_400_°C_where_the_cycles_give_no_growth": {"left_on_each_nm2": {"Si*": 18, "O*": 14}}}, "optB88-vdW": {"outcomes": {"50 °C": "self-limited growth, with solid Si favoured", "75 °C": "no growth of Mo, with solid Si favoured", "100 °C": "self-limited growth, with solid Si favoured", "125 to 150 °C": "self-limited growth, with solid MoSi2 favoured", "175 °C": "self-limited growth, with solid Si favoured", "200 to 225 °C": "self-limited growth, with solid MoSi2 favoured", "250 to 600 °C": "self-limited growth, with solid SiO2 favoured", "625 to 650 °C": "self-limited growth"}, "°C": [100, 150, 200, 250, 300, 350, 400], "Mo in a cycle": [1.0, 3.3, 3.2, 8.1, 7.9, 7.7, 8.1], "Mo from the precursor alone": [0, 0.0054, 0.0056, 0.067, 0.069, 0.081, 0.076], "still_changing_in_the_last_cycle": "100 °C", "earlier_cycles_that_did_grow_where_the_last_doesn't,_if_ten_or_more": {"75 °C": 13}, "where_the_layer_swings_from_cycle_to_cycle_so_that_the_last_ones'_mean_is_given": "50 and 175 °C"}, "RPBE": {"outcomes": {"50 to 125 °C": "self-limited growth, with solid MoSi2 favoured", "150 to 175 °C": "self-limited growth, with solid Si favoured", "200 °C": "self-limited growth, with solid MoSi2 favoured", "225 to 400 °C": "self-limited growth, with solid SiO2 favoured", "425 to 450 °C": "self-limited growth", "475 to 650 °C": "etching"}, "°C": [100, 150, 200, 250, 300, 350, 400], "Mo in a cycle": [1.3, 0.36, 1.2, 7.5, 7.3, 7.1, 6.2], "Mo from the precursor alone": [0, 0, 0, 0, 0, 0, -2.0], "atoms a nm² in a cycle with longer doses of MoOCl3": {"175 °C": {"times as long": [1, 10, 100], "Mo": [0.62, 1.7, 7.4]}}, "where_the_layer_swings_from_cycle_to_cycle_so_that_the_last_ones'_mean_is_given": "125 to 150 °C"}, "rev-vdW-DF2, if every adsorbate crowds every other": {"50 to 525 °C": "no growth of Mo, with solid SiO2 favoured", "550 to 575 °C": "no growth of Mo, with solid MoSi2 favoured", "600 to 650 °C": "self-limited growth"}, "rev-vdW-DF2, if a metal atom can join or leave the film with one halogen, as at a kink": {"50 to 100 °C": "no growth of Mo, with solid Si favoured", "125 to 150 °C": "self-limited growth, with solid MoSi2 favoured", "175 °C": "self-limited growth, with solid SiO2 favoured", "200 °C": "no growth of Mo, with solid Si favoured", "225 to 250 °C": "self-limited growth, with solid MoSi2 favoured", "275 to 600 °C": "self-limited growth, with solid SiO2 favoured", "625 to 650 °C": "self-limited growth"}}, "one_simulated_cycle": {"about": "Cycle 6 of rev-vdW-DF2's simulation at 275 °C, on each nm². Only the largest amounts are given.", "doses": [{"dose": "MoOCl3", "gases_given_off_less_taken_up": {"MoOCl3(g)": -55000, "MoO2Cl2(g)": 28000, "MoCl4(g)": 28000, "SiCl2(g)": 9.2, "MoOCl4(g)": 0.073, "[MoOCl3]2(g)": -0.013}, "left_after_its_purge": {"SiCl*": 7.7, "Cl*": 7.4, "O*": 2.7, "Si*": 0.76}}, {"dose": "SiH4", "gases_given_off_less_taken_up": {"H2(g)": 25, "SiH4(g)": -15, "SiHCl3(g)": 2.9, "SiH3Cl(g)": 2.1, "SiH2Cl2(g)": 0.81}, "left_after_its_purge": {"Si*": 18, "O*": 2.7, "Cl*": 2.6}}]}, "simulated_window_up_to_400_°C": {"rev-vdW-DF2": "none", "r²SCAN+rVV10": "none", "optB88-vdW": "none", "RPBE": "none", "agreement": "No functional has one.", "rev-vdW-DF2, if every adsorbate crowds every other": "none", "rev-vdW-DF2, if the steps whose tops weren't found have no barrier": "none", "rev-vdW-DF2, if a metal atom can join or leave the film with one halogen, as at a kink": "none", "self-limited growth, without the window's other conditions": {"rev-vdW-DF2": "125 to 400 °C", "r²SCAN+rVV10": "none", "optB88-vdW": "50 and 100 to 400 °C", "RPBE": "50 to 400 °C"}}}